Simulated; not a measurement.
{"series": "Loss of hmds from Zn(hmds)Z as a radical, in the gas", "what_changes": "the ligand Z, which stays", "about": "These values are gathered from the members' own records, and the series may have further members that aren't given here. A pair of members is compared in the methods that have both. The methods disagree on it if two put it in opposite orders, each by more than any stated margin, and it's otherwise too close to tell if one is within that margin. Signs are counted likewise. A percentage is null where the mean size is within the margin. Agreement between methods doesn't show that they're right.", "quantities": [{"quantity": "the reaction's enthalpy at 298 K, in kJ/mol", "methods_and_checks": ["Single points, in Gaussian bases, on PBE0-D3(BJ) structures, with shared vibrational and spin–orbit terms. CCSD(T) is in a triple-zeta basis, with MP2's correction to quadruple zeta. A member may never have been made. The check that follows covers only the members that are marked as within it. On 36 measured main-group bond enthalpies (nearly all to H, halogens or alkyls, and none of them to Ga or In), ωB97M-V is off by a mean of 10 kJ/mol (3.1%), and passes the marks that were set beforehand."], "members": [{"member": "ZnH(hmds) (Z = H)", "note": "ωB97M-V's reaction energy is 30 kJ/mol below CCSD(T)'s 435 (both electronic), so the main value is unsure.", "ωB97M-V": 394.4, "PBE0-D3(BJ)": 378.1, "r²SCAN-D4": 374.6, "ωB97M(2)": 407.6, "CCSD(T)": 424.0}, {"member": "ZnMe(hmds) (Z = Me)", "note": "ωB97M-V's reaction energy is 26 kJ/mol below CCSD(T)'s 430 (both electronic), so the main value is unsure.", "ωB97M-V": 394.9, "PBE0-D3(BJ)": 378.9, "r²SCAN-D4": 374.6, "ωB97M(2)": 408.2, "CCSD(T)": 421.0}, {"member": "ZnCl(hmds) (Z = Cl)", "note": "ωB97M-V's reaction energy is 29 kJ/mol below CCSD(T)'s 418 (both electronic), so the main value is unsure.", "ωB97M-V": 382.3, "PBE0-D3(BJ)": 367.2, "r²SCAN-D4": 362.5, "ωB97M(2)": 394.4, "CCSD(T)": 411.5}, {"member": "Zn(hmds)2 (Z = hmds, bis(trimethylsilyl)amido)", "ωB97M-V": 405.1, "PBE0-D3(BJ)": 391.5, "r²SCAN-D4": 382.3, "ωB97M(2)": 411.5}], "agreement": {"margin": 4.0, "all methods": {"on_each_member's_sign": {"agree": 4, "disagree": 0}, "on_each_pair's_order": {"agree": 3, "disagree": 0, "too_close_to_tell": 3}}, "PBE0-D3(BJ) against ωB97M-V": {"on_each_member's_sign": {"agree": 4, "disagree": 0}, "on_each_pair's_order": {"agree": 5, "disagree": 0, "too_close_to_tell": 1}, "mean_difference": -15.2, "mean_absolute_difference_as_percent_of_the_mean_size": 3.9, "mean_absolute_difference_in_changes_between_members_as_percent_of_their_mean_size": 13.1}, "r²SCAN-D4 against ωB97M-V": {"on_each_member's_sign": {"agree": 4, "disagree": 0}, "on_each_pair's_order": {"agree": 5, "disagree": 0, "too_close_to_tell": 1}, "mean_difference": -20.7, "mean_absolute_difference_as_percent_of_the_mean_size": 5.2, "mean_absolute_difference_in_changes_between_members_as_percent_of_their_mean_size": 13.8}, "ωB97M(2) against ωB97M-V": {"on_each_member's_sign": {"agree": 4, "disagree": 0}, "on_each_pair's_order": {"agree": 3, "disagree": 0, "too_close_to_tell": 3}, "mean_difference": 11.2, "mean_absolute_difference_as_percent_of_the_mean_size": 2.9, "mean_absolute_difference_in_changes_between_members_as_percent_of_their_mean_size": 31.6}, "CCSD(T) against ωB97M-V": {"on_each_member's_sign": {"agree": 3, "disagree": 0}, "on_each_pair's_order": {"agree": 2, "disagree": 0, "too_close_to_tell": 1}, "mean_difference": 28.3, "mean_absolute_difference_as_percent_of_the_mean_size": 7.2, "mean_absolute_difference_in_changes_between_members_as_percent_of_their_mean_size": 27.8}}}, {"quantity": "the length of the bond that breaks, in Å", "methods_and_checks": ["Relaxed in PBE0-D3(BJ), in the DFT code. On 33 measured gas-phase bond lengths, PBE0-D3(BJ) is off by a mean of 0.009 Å (0.5%), and passes the marks that were set beforehand."], "members": [{"member": "ZnH(hmds) (Z = H)", "PBE0-D3(BJ)": 1.823}, {"member": "ZnMe(hmds) (Z = Me)", "PBE0-D3(BJ)": 1.828}, {"member": "ZnCl(hmds) (Z = Cl)", "PBE0-D3(BJ)": 1.807}, {"member": "Zn(hmds)2 (Z = hmds, bis(trimethylsilyl)amido)", "PBE0-D3(BJ)": 1.811}]}]}